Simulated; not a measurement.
{"formula": "NaSiBO4", "space_group": "P6_3", "property": "spontaneous polarisation and its reversal", "method": {"name": "r²SCAN, by the Berry phase along a path from a relaxed non-polar structure, at 0 K", "program": "The DFT code, with our own scripts for that structure, the path, the branch and the barrier", "known_error": "No measurement tests this route's polarisation, but those of 22 ferroelectric phases were typically 28% from the measured ones in our tests."}, "notes": ["The polarisation by this route is the change from the reference, a non-polar structure halfway to the reversed crystal, on the one branch that the Berry phase follows over 8 points of a path from there to the crystal, which are interpolated and not relaxed. It is the charge that this route carries, and one that moves other atoms, or turns whole molecules, can give another size or the opposite sign.", "The reference was relaxed with its symmetry held, and is given with its own axes, origin and order of sites.", "The ideal field comes from the path's steepest slope of the energy against the polarisation, with the whole crystal turning over at once. Real crystals switch at far lower fields, by moving the walls between domains, if they don't break down first.", "References were sought only in the crystal's primitive cell. An antipolar order that needs a larger cell wasn't tried, and could lie far lower, even below the crystal.", "The remaining notes are on the crystal's structure and ground state.", "A real form can lie above another if it is made at high pressure or temperature. DFT can also misrank two forms, as r²SCAN puts rutile above anatase, and hcp Co above bcc.", "The gap in r²SCAN is typically 20 to 30% too narrow, by our tests."], "caution": "Some of these results are doubtful; see the notes after them.", "values": {"spontaneous_polarisation_μC_per_cm2": null, "switching_barrier_upper_bound_meV_per_atom": 387, "polar_well_depth_upper_bound_meV_per_atom": 111, "ideal_switching_field_upper_bound_MV_per_cm": 232, "polarisation_by_this_route_μC_per_cm2": 70.2, "its_components_along_the_axes_μC_per_cm2": {"c": 70.2}, "quanta_between_branches_μC_per_cm2": {"c": 28.7}, "shifts_along_the_polarisation_Å": {"Na1": 0.26, "Na2": 0.17, "Na3": 0.33, "Si": 0.02, "B": 0.95, "O1": 0.37, "O2": -0.45, "O3": 0.19, "O4": -0.11}, "reference_band_gap_eV": 5.97, "reference_energy_above_the_crystal_meV_per_atom": 111, "reference_structure": {"space_group": "P6_3/m", "cell": {"a": 7.918, "c": 8.234}, "sites": [["Na", "2b", 0, 0, 0], ["Na", "4f", "1/3", "2/3", 0.0443], ["Si", "6h", 0.3406, 0.038, 0.25], ["B", "6h", 0.3389, 0.3098, 0.25], ["O", "6h", 0.0555, 0.5366, 0.25], ["O", "6h", 0.1206, 0.8629, 0.25], ["O", "12i", 0.1718, 0.3751, 0.6116]]}}, "structure": {"cell": {"a": 8.031, "c": 7.693}, "sites": [["Na", "2a", 0, 0, 0], ["Na", "2b", "1/3", "2/3", 0.0326], ["Na", "2b", "1/3", "2/3", 0.464], ["Si", "6c", 0.0221, 0.339, 0.7187], ["B", "6c", 0.0184, 0.3383, 0.3387], ["O", "6c", 0.0731, 0.5295, 0.2642], ["O", "6c", 0.0933, 0.3677, 0.5184], ["O", "6c", 0.1127, 0.2521, 0.2401], ["O", "6c", 0.1903, 0.7902, 0.8401]], "relaxed_in": "r²SCAN", "starting_structure": "a calculated one from the Materials Project"}, "ground_state": {"method": "r²SCAN", "program": "dft", "energy_above_hull_meV_per_atom": 9, "magnetic_order": "none"}, "notes_on_the_results": {"notes": ["The polarisation is given as this route's and not as the crystal's, since a path with a barrier of over 300 meV per atom doesn't show that a field could reverse the crystal.", "The shifts of the crystal's sites run from the reference to the crystal, and are measured from the mean of the O atoms. The largest shift in any direction is 1.00 Å, of B.", "The path has a hump, 49% of the way from the crystal to the reference. It may be far smaller or absent on a better path, and another route could be easier. Without the hump, the barrier would be the reference's own height.", "The path has a gap at every point that was calculated.", "Another reference, in space group P6_322, lies 608 meV per atom above the crystal. Its unrelaxed path's barrier is 608 meV per atom. By that route the polarisation would be 15.9 μC/cm² along −c, since other atoms end in other places, and so more or less charge is carried across the crystal.", "Another reference, in space group P6_3/m, lies 149 meV per atom above the crystal. Its unrelaxed path's barrier is 799 meV per atom. By that route the polarisation would be 102 μC/cm² along −c, since other atoms end in other places, and so more or less charge is carried across the crystal.", "The search went on to far references, which take a large shear, or a shift of over 1.2 Å for some atom or 0.56 Å as a root mean square. Their paths' values are printed only for comparison, since a real crystal may well not switch by so long a route.", "A far one, in space group P321, lies 569 meV per atom above the crystal. Its unrelaxed path's barrier is 569 meV per atom, and it carries 15.9 μC/cm².", "The remaining notes are on the crystal's structure and ground state.", "The crystal lies 9 meV per atom above another structure of this formula, in space group P2_1/c."]}, "run_times": {"this_property": ["r²SCAN relaxation, 10 runs (42 atoms): from 6 s (3×3×3 k-mesh, 2 steps) to 26 s (5×5×5 k-mesh, 2 steps) on 16 vCPUs, summing to 2.5 min.", "r²SCAN single point, 4 runs (42 atoms): from 9 s to 25 s (both of those: 5×5×5 k-mesh) on 16 vCPUs (Intel Xeon), summing to 66 s.", "r²SCAN single point with band energies, 5 runs (42 atoms): from 6 s (3×3×3 k-mesh, bands at 8 k-points) to 41 s (36 k-points, bands at 50 k-points) on 16 vCPUs (Intel Xeon), summing to 94 s.", "r²SCAN single point with band energies, 3 runs (42 atoms): from 16 s (3×3×3 k-mesh, bands at 3 k-points) to 32 s (36 k-points, bands at 3 k-points) on 4 vCPUs (Intel Xeon), summing to 74 s.", "r²SCAN single point with Berry-phase polarisation, 25 runs (42 atoms): from 7 s to 19 s (both of those: 4×4×4 k-mesh) on 16 vCPUs, summing to 4.6 min.", "r²SCAN single point with Berry-phase polarisation, 14 runs (42 atoms, 36 k-points): 25 to 36 s each on 4 vCPUs (Intel Xeon), summing to 6.6 min.", "The learned potential PET-OMat, screening of polarisation-switching paths (42 atoms, 2 paths): 21 s on 4 vCPUs (Intel Xeon).", "Together these used 3.2 vCPU-hours."]}}